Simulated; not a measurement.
{"formula": "Ca4In3Al", "space_group": "P4/mmm", "property": "electric field gradients and quadrupole couplings", "method": {"name": "r²SCAN", "program": "dft", "known_error": "In our tests on 74 crystals, 83 quadrupole couplings of various elements lay typically 10% from the measured ones, and within 25% four times in five, though small ones can be far off."}, "notes": ["The gradients are for atoms at rest. Vzz is the tensor's principal value of largest size. A coupling is the size of eQVzz/h, for the isotope's tabulated quadrupole moment Q (Stone, IAEA, INDC(NDS)-0833, 2021). A site's number counts its element's sites in the structure's order.", "Spin–orbit coupling is left out, which can move the gradients at and beside In. In our tests it moved some heavy elements' by next to nothing, and Bi's in Bi₂Se₃ by over half."], "caution": "Some of these results are doubtful; see the notes after them.", "structure": {"cell": {"a": 3.815, "c": 15.193}, "sites": [["Ca", "2g", 0, 0, 0.1267], ["Ca", "2g", 0, 0, 0.381], ["In", "1c", 0.5, 0.5, 0], ["In", "2h", 0.5, 0.5, 0.2547], ["Al", "1d", 0.5, 0.5, 0.5]], "relaxed_in": "r²SCAN", "starting_structure": "a calculated one from the Alexandria database"}, "values": {"sites": {"Ca1": {"Vzz_1e21_V_per_m2": -0.07, "asymmetry": 0.0, "isotope": "43Ca", "quadrupole_coupling_size_MHz": 0.066, "highest_NQR_line_MHz": 0.014}, "Ca2": {"Vzz_1e21_V_per_m2": 0.12, "asymmetry": 0.0, "isotope": "43Ca", "quadrupole_coupling_size_MHz": 0.116, "highest_NQR_line_MHz": 0.025}, "In1": {"Vzz_1e21_V_per_m2": null}, "In2": {"Vzz_1e21_V_per_m2": -0.73, "asymmetry": 0.0, "isotope": "115In", "quadrupole_coupling_size_MHz": 13.6, "highest_NQR_line_MHz": 2.26}, "Al": {"Vzz_1e21_V_per_m2": 0.31, "asymmetry": 0.0, "Vzz_axis": "along c", "isotope": "27Al", "quadrupole_coupling_size_MHz": 1.11, "highest_NQR_line_MHz": 0.334}}}, "ground_state": {"method": "r²SCAN", "program": "dft", "energy_above_hull_meV_per_atom": 38, "magnetic_order": "none"}, "notes_on_the_results": {"notes": ["In 10²¹ V/m², Vzz comes out as +0.13 (asymmetry 0.00) at In1. That isn't given as a value, since it changes much with the k-points.", "By Löwdin's projections, Al's p orbital along the axis of Vzz holds 0.75 electrons, and the two across it 0.79 each on average. These counts move charge from anions to cations, so they compare only between sites with like neighbours, and to about 0.03 electron. In our tests an imbalance of under 0.2 electron followed the gradient poorly.", "At Ca1, Ca2 and In2, a coarser mesh of k-points may change the gradient by up to a quarter, or by 0.04 × 10²¹ V/m² where it is small."]}, "run_times": {"this_property": ["r²SCAN single point with electric field gradients (8 atoms, 1,800 k-points): 10 s on 16 vCPUs (AMD EPYC).", "r²SCAN single point with electric field gradients (8 atoms, 864 k-points): 15 s on 4 vCPUs (AMD EPYC).", "r²SCAN single point (8 atoms, 392 k-points): 19 s on 4 vCPUs (AMD EPYC).", "Together these used 4.9 vCPU-minutes."]}}